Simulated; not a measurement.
{"material": "amorphous Si₈₉B₁₁ at 2.267 g/cm³", "nominal_atomic_percent": {"B": 11.0, "Si": 89.0}, "how_its_cells_were_made": "Learned potentials (NEPs) cooled 6 melts of about 100 atoms (starting temperature 2300 to 2800 K) at 4.9 to 370 K/ps, at the stated density. Of several coolings of each, the amorphous one of lowest energy was annealed by the learned potential PET-MAD. The amorphous ones were 5 from NEP89 and 1 from the NEP fitted to PBEsol. VASP, in r²SCAN+rVV10 without spin, then relaxed each glass's atoms at 0 K. Springs hindered gas molecules from forming while it was hot. The density is an input. So fast a quench leaves far more dangling bonds than a real film has, and the composition may really crystallise or unmix.", "cell": "Number 3 of 6. One cell's values scatter about the glass's.", "atoms_in_the_cell": {"B": 12, "Si": 91}, "structure": {"method": "A learned potential's quench, last relaxed in r²SCAN+rVV10 by our DFT code.", "cubic_cell_side_angstrom": 12.53, "positions_angstrom": {"B": [[6.64, 9.05, 9.98], [11.6, 6.36, 8.7], [1.39, 2.22, 0.5], [3.85, 9.28, 6.64], [10.47, 5.7, 0.89], [10.16, 12.43, 8.72], [11.55, 6.94, 10.3], [10.29, 11.79, 7.2], [0.53, 3.14, 8.17], [1.49, 3.04, 6.69], [10.2, 2.93, 4.09], [9.74, 0.1, 5.8]], "Si": [[1.03, 4.96, 8.92], [10.02, 6.64, 11.7], [11.92, 3.85, 3.62], [3.24, 1.42, 0.19], [9.35, 10.52, 2.16], [8.04, 5.31, 11.42], [0.58, 9.09, 4.25], [10.09, 12.05, 3.85], [7.13, 7.4, 8.69], [6.02, 7.46, 0.65], [2.87, 0.34, 9.41], [3.66, 11.58, 0.2], [1.49, 11.97, 6.41], [3.54, 0.3, 7.19], [6.63, 11.26, 5.59], [8.9, 4.41, 0.89], [4.3, 5.51, 10.46], [10.77, 8.66, 9.14], [11.06, 3.15, 7.67], [12.47, 10.33, 9.67], [5.05, 7.58, 9.57], [0.25, 6.47, 6.91], [0.6, 1.62, 5.63], [10.26, 9.74, 6.97], [0.15, 1.34, 11.58], [9.29, 2.07, 0.56], [2.55, 9.92, 1.42], [7.64, 1.41, 8.56], [9.66, 11.61, 10.5], [1.99, 5.55, 10.99], [11.38, 5.93, 2.63], [7.12, 7.25, 2.71], [6.38, 0.37, 10.25], [4.95, 10.91, 7.18], [8.15, 0.3, 11.85], [4.96, 1.71, 1.77], [10.72, 2.57, 11.32], [11.65, 8.22, 5.78], [5.64, 10.73, 9.45], [7.14, 9.09, 11.96], [2.57, 4.95, 3.93], [5.19, 8.39, 3.45], [4.91, 3.56, 5.43], [10.26, 7.06, 4.33], [8.6, 4.0, 4.57], [5.6, 11.9, 1.58], [4.54, 3.54, 9.06], [0.37, 1.99, 2.31], [7.57, 11.05, 0.69], [2.34, 9.94, 5.51], [3.45, 2.68, 7.03], [2.34, 6.03, 1.89], [11.5, 10.52, 1.12], [1.37, 4.29, 0.33], [4.39, 1.69, 10.59], [1.32, 0.21, 3.73], [12.31, 12.17, 8.19], [2.5, 6.19, 7.53], [3.26, 8.28, 8.25], [3.95, 5.72, 5.7], [8.92, 5.93, 5.88], [5.8, 5.31, 12.25], [3.85, 7.92, 1.56], [5.34, 10.79, 3.61], [3.49, 10.87, 10.5], [0.53, 8.82, 0.72], [10.48, 1.57, 2.6], [5.64, 3.95, 1.69], [7.21, 7.55, 6.39], [8.07, 5.26, 9.13], [0.81, 1.48, 9.32], [8.24, 9.5, 5.66], [7.49, 4.91, 2.73], [0.79, 7.58, 11.22], [7.05, 2.92, 5.95], [4.03, 3.19, 3.32], [6.75, 3.58, 8.22], [8.79, 9.29, 10.33], [11.62, 4.58, 12.27], [4.94, 7.83, 5.69], [10.06, 5.3, 7.88], [7.83, 0.68, 6.25], [0.61, 7.44, 2.55], [1.94, 9.19, 9.93], [0.77, 4.51, 5.46], [11.78, 11.64, 11.59], [12.2, 11.11, 3.33], [9.89, 1.86, 9.19], [10.77, 1.86, 5.71], [2.98, 11.04, 3.53], [8.81, 8.67, 3.5]]}}, "density": {"method": "It's an input.", "g_per_cm3": 2.27}, "pressure": {"method": "The static pressure at that density, in r²SCAN+rVV10 by our DFT code.", "known_error": "It was within 1.5 GPa of VASP's in 19 films. It depends on the quench, and isn't a prediction of a deposited film's stress.", "gpa": -1.5}, "thermal_conductivity": {"method": "Calculated by the harmonic theory of Allen and Feldman, in r²SCAN+rVV10 without spin, by our plane-wave PAW DFT code. That relaxed the cell's atoms again at its volume, to 0.003 eV/Å, and found its force constants by perturbation theory, at 500 eV and the k-point (¼, ¼, ¼). They were interpolated to 4×4×4 wavevectors. The long-ranged forces of the Born charges are left out in this cell, where the filled and empty levels at that k-point, which may be a defect's, lie within 0.5 eV, and the levels there are smeared by 0.05 eV. A mode's diffusivity sums its couplings to the others by the heat flux, and we gave that sum's delta function a Gaussian's standard deviation of 1.1 meV, which is four spacings of the lower half of the modes. The modes have Bose–Einstein statistics, and the structure is frozen at every temperature. Anharmonicity, the long free paths of sound waves, any electrons' heat and a film's interfaces are left out.", "known_error": "It failed its check, and can read far too low. For 17 films of silicon nitride, silicon and carbon at room temperature, it gave a median 0.7 of the measured value, and 0.4 to 1.0 for eight in ten. It told them apart no better than one constant does. Hydrogenated silicon came out at a third of the measured value, and a bulk diamond-like carbon at under a tenth. Three carbon films read 0.8 to 1.5 at room temperature, and 0.4 to 0.9 at 100 K.", "cautions": ["Some of these results are doubtful; see the notes after them."], "at_300_k_w_per_m_k": 0.762, "along_x_y_and_z_at_300_k_w_per_m_k": [0.725, 0.77, 0.792], "by_temperature_w_per_m_k": {"100 K": 0.457, "150 K": 0.603, "200 K": 0.685, "250 K": 0.733, "300 K": 0.762, "400 K": 0.795, "500 K": 0.811, "600 K": 0.82}, "notes_on_the_results": {"cautions": ["In this cell, halving or doubling the Gaussian changes the value at 100 K by 12%."]}}, "run_times": ["r²SCAN+rVV10 relaxation, perturbation theory and Allen–Feldman sums in our DFT code (103 atoms): 1,430 s on 16 vCPUs (AMD EPYC)."]}